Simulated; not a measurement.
{"material": "amorphous SiO₂/largely crystalline HfO₂ with an oxide layer of Sc, at 10.9×10¹⁴ cations/cm²", "family": "thinner and thicker dipole layers between amorphous silica and largely crystalline hafnia", "design": {"dopant": "Sc", "codopant": null, "share": 50, "cations": 12}, "added_cations_1e14_per_cm2": {"Sc": 10.88}, "method": "Learned potentials made this structure. NEP89 quenched the two films, and PET-MAD relaxed them, and then, with every mass set to 25 u, melted the middle of the stack at 5000 K, held it at 3200 K for 4.5 ps, cooled it to 1400 K in 9 ps and then to 100 K, and relaxed it. r²SCAN at 500 eV (PAW, Γ point, dipole correction) then relaxed it for up to 12 steps, towards 0.12 eV/Å. Atoms tagged 0 stayed where the potentials put them, and those tagged 2 moved as one body. The undoped stacks' and crystalline oxides' values were calculated beforehand in the DFT code, with the same PAW files. A threshold shift is the vacuum step of a blank, which is the same stack with a layer of HfO₂, less this stack's. The blank's layer has as many cations as this one. What HSE06 adds to the blank is taken from a blank with eight. No cell was tested for whether bonds still join the silica to the hafnia.", "check_against_measurements": "At this dose the method failed its check. With La, Al and Y, mean shifts from the blank were 0.37 V off, where predicting no shift gives 0.29, though the three came out in the measured order. From the stack with no layer, which wasn't the check's zero, they were 0.20 V off. The measured values were interpolated or scaled from other doses, and the other elements and quantities are unchecked at this one. Measured with Sc alone, in other stacks: −0.05 V for a whole film of its oxide, with fixed charge taken out (Adachi et al., ECS Transactions 11(4), 157, 2007).", "limits": "There is no silicon channel, gate metal or fixed charge, and the layer was put at the interface by hand. The potentials have no explicit long-range electrostatics. PET-MAD's energies favour large dipoles more than r²SCAN's do, so it probably exaggerates differences between layers. The slab's free faces can set its gap. The melt's height is fixed by an assumed volume for each oxide, which the added thickness mostly repeats.", "note": "This is one small glass. Its step scatters from glass to glass by 0.6 to 1.2 V, depending on the layer, so only the mean of many is a prediction. A state's shares are as the DFT code divides it among the atoms, and another division would give other shares.", "zero_of_the_shifts": "The blank only adds HfO₂ to HfO₂, which should shift nothing, yet its vacuum step lies 0.41 ± 0.05 V from that of the stack with no layer, for an unknown cause. So the zero of these shifts is unsure by about that much, and those from the blank were mostly more negative than the measured ones. This layer's mean shift is negative from the blank and positive from the stack with no layer, so the calculation doesn't show which way it moves a threshold.", "threshold_shift_of_all_cells_V": {"mean": -0.152, "standard_error": 0.078, "cells": 127, "mean_from_the_stack_with_no_layer": 0.263}, "r2SCAN": {"vacuum_step_hafnia_less_silica_eV": -2.169, "slab_gap_eV": 3.657, "highest_filled_state_shares": {"Si": 0.03, "O": 0.94, "Hf": 0.0, "Sc": 0.03}, "lowest_empty_state_shares": {"Si": 0.0, "O": 0.4, "Hf": 0.59, "Sc": 0.02}, "threshold_shift_V": 0.906, "largest_force_left_eV_per_angstrom": 0.105, "dopants": {"Sc": {"effective_coordination_number": 4.95, "oxygen_bond_angstrom": 2.078, "share_of_its_oxygens_on_Si": 0.47, "share_of_its_oxygens_on_Hf": 0.5}}, "Si_O_Si_bridges": 38, "oxygens_on_one_Si": 20, "O_O_bonds": 0}, "structure_from_the_learned_potentials": {"cell_angstrom": [10.5, 10.5, 30.0], "elements": "Si Si O O Si O Si O Si Si O O O O O O Si O O Si O O Si O O O O O Si O O O O Si O O Si Si O O Si O Si Si O O Si Si O O O O O O Si O O O O O O O Si O O Si O Si Si O O Si O O O Hf Hf O Hf Hf O Hf Hf O O O O O O Hf O O O O O O O O O Hf Hf O O O Hf Hf O O O Hf O O O O Hf O Hf O O Hf Hf O Hf Hf Hf Hf O O O O O Hf O Hf O O O O O Hf O O O Hf O O Sc O Sc Sc Sc Sc Sc O Sc O O O O Sc O O O Sc Sc O O Sc O O O O O Sc", "tags": "101011110001111000100001101100000001100111100011101010011100011000010001112212221112122122111221222121121112122221211122121121211122221121211122111111111111111111111111111111", "positions_angstrom": [[9.882, 5.001, 10.994], [3.743, 7.962, 6.289], [2.267, 6.885, 13.878], [6.683, 7.696, 8.184], [3.234, 8.152, 14.262], [1.184, 7.81, 9.627], [7.886, 9.643, 11.159], [2.697, 5.607, 9.336], [7.82, 4.75, 7.342], [2.595, 2.684, 7.618], [5.491, 1.182, 6.455], [2.415, 0.712, 12.557], [5.887, 3.142, 12.568], [3.686, 1.617, 15.819], [6.689, 9.674, 9.999], [7.615, 5.301, 8.86], [2.109, 6.927, 8.598], [10.08, 1.79, 8.455], [6.338, 6.694, 10.608], [6.416, 6.373, 9.068], [4.412, 10.348, 8.417], [3.906, 3.559, 7.937], [4.159, 0.345, 6.881], [5.63, 9.385, 17.002], [7.578, 8.524, 12.304], [9.396, 4.462, 7.178], [5.576, 5.658, 12.895], [4.577, 0.309, 10.977], [6.806, 7.455, 6.572], [1.114, 6.364, 7.466], [6.284, 1.548, 8.952], [2.072, 2.208, 9.054], [2.573, 7.153, 5.437], [4.028, 4.717, 9.058], [5.128, 5.672, 8.405], [0.019, 3.883, 9.974], [10.036, 7.932, 9.707], [6.64, 1.864, 7.386], [7.368, 5.939, 6.316], [7.884, 2.019, 14.18], [0.826, 1.262, 12.471], [9.524, 6.5, 10.364], [9.693, 8.658, 17.112], [9.496, 8.738, 6.644], [3.752, 9.564, 5.989], [1.523, 3.654, 6.945], [3.959, 0.046, 12.464], [0.531, 2.37, 9.616], [4.564, 4.278, 10.556], [0.493, 5.216, 5.249], [4.464, 7.407, 15.105], [6.892, 3.44, 7.109], [1.069, 2.706, 13.177], [9.544, 8.254, 8.205], [1.056, 6.641, 5.874], [8.49, 4.482, 11.688], [9.353, 9.138, 10.545], [0.395, 1.446, 10.926], [3.296, 7.754, 7.853], [2.926, 1.389, 6.728], [8.011, 1.134, 6.989], [10.286, 0.336, 13.258], [4.844, 4.354, 12.177], [10.473, 7.84, 5.692], [5.292, 7.533, 5.956], [9.605, 1.288, 6.961], [10.063, 10.273, 6.579], [5.504, 0.207, 9.609], [0.107, 3.94, 6.241], [7.954, 8.522, 6.102], [10.096, 2.412, 5.852], [9.07, 6.026, 15.653], [0.625, 2.54, 21.11], [8.717, 2.617, 20.253], [1.967, 4.103, 22.934], [8.687, 0.602, 24.316], [7.565, 2.225, 18.474], [4.685, 7.608, 22.741], [3.44, 0.604, 24.326], [6.101, 2.354, 23.215], [6.356, 7.786, 19.103], [1.495, 5.072, 13.768], [2.076, 2.626, 19.466], [9.938, 4.106, 22.73], [5.953, 0.528, 19.027], [9.937, 0.605, 22.734], [4.736, 2.357, 24.692], [6.0, 9.362, 21.159], [4.686, 0.608, 22.738], [0.854, 5.854, 23.216], [1.836, 2.483, 17.483], [9.787, 7.468, 16.01], [6.576, 4.041, 18.991], [9.935, 7.605, 22.731], [1.966, 7.606, 22.936], [1.038, 0.793, 19.417], [9.984, 2.357, 24.69], [7.544, 9.355, 24.74], [7.544, 5.85, 24.745], [7.193, 9.492, 18.262], [6.101, 9.354, 23.218], [8.656, 5.861, 20.124], [10.292, 5.028, 15.161], [2.294, 2.354, 24.751], [9.951, 7.48, 20.485], [9.914, 0.844, 20.546], [4.192, 2.788, 18.532], [2.295, 9.355, 24.75], [0.161, 9.369, 20.946], [3.439, 7.604, 24.327], [7.216, 0.604, 22.924], [4.686, 4.112, 22.74], [1.966, 0.604, 22.938], [3.609, 7.33, 19.061], [0.853, 2.354, 23.219], [3.464, 9.425, 20.606], [7.203, 5.903, 18.547], [5.587, 5.814, 20.9], [9.985, 9.35, 24.69], [8.69, 7.6, 24.317], [9.862, 4.211, 20.6], [7.543, 2.352, 24.739], [4.745, 0.54, 20.698], [4.87, 7.762, 20.601], [0.852, 9.353, 23.219], [2.093, 5.865, 19.017], [7.216, 4.104, 22.925], [5.967, 2.277, 21.119], [0.637, 4.263, 19.019], [8.914, 8.147, 18.531], [7.213, 7.602, 22.932], [3.439, 4.104, 24.327], [9.985, 5.851, 24.687], [8.689, 4.101, 24.315], [0.6, 5.913, 21.116], [7.82, 6.133, 14.582], [4.736, 5.855, 24.702], [3.018, 4.538, 20.163], [2.293, 5.855, 24.747], [4.913, 3.829, 20.396], [2.84, 5.472, 17.295], [3.416, 2.018, 20.812], [4.738, 9.357, 24.696], [6.099, 5.852, 23.223], [3.121, 10.22, 17.942], [4.686, 1.022, 13.542], [1.867, 0.222, 16.403], [8.484, 5.539, 17.103], [4.744, 0.792, 17.362], [7.363, 6.563, 12.203], [1.868, 9.407, 19.274], [5.796, 5.795, 14.998], [7.75, 2.542, 12.219], [2.114, 3.771, 15.23], [0.263, 3.202, 16.486], [6.506, 1.681, 16.723], [0.581, 9.415, 17.381], [8.528, 9.708, 16.561], [7.925, 0.7, 11.623], [3.53, 3.647, 16.72], [0.458, 5.313, 12.148], [8.481, 0.352, 19.18], [0.921, 7.522, 19.17], [5.944, 2.178, 14.789], [2.969, 2.375, 13.951], [3.822, 8.992, 12.944], [2.568, 9.235, 15.261], [4.52, 7.715, 17.155], [0.268, 1.354, 15.692], [5.133, 3.936, 15.341], [3.384, 4.142, 12.919], [5.839, 6.244, 17.043], [9.048, 2.745, 17.416], [9.173, 0.62, 14.855]]}, "structure_after_r2SCAN": {"cell_angstrom": [10.5, 10.5, 30.0], "elements": "Si Si O O Si O Si O Si Si O O O O O O Si O O Si O O Si O O O O O Si O O O O Si O O Si Si O O Si O Si Si O O Si Si O O O O O O Si O O O O O O O Si O O Si O Si Si O O Si O O O Hf Hf O Hf Hf O Hf Hf O O O O O O Hf O O O O O O O O O Hf Hf O O O Hf Hf O O O Hf O O O O Hf O Hf O O Hf Hf O Hf Hf Hf Hf O O O O O Hf O Hf O O O O O Hf O O O Hf O O Sc O Sc Sc Sc Sc Sc O Sc O O O O Sc O O O Sc Sc O O Sc O O O O O Sc", "tags": "101011110001111000100001101100000001100111100011101010011100011000010001112212221112122122111221222121121112122221211122121121211122221121211122111111111111111111111111111111", "positions_angstrom": [[10.036, 5.089, 10.921], [3.743, 7.962, 6.289], [2.496, 6.975, 13.792], [6.683, 7.696, 8.184], [3.543, 8.166, 14.144], [1.21, 7.837, 9.619], [7.936, 9.685, 11.106], [2.701, 5.608, 9.346], [7.82, 4.75, 7.342], [2.595, 2.684, 7.618], [5.491, 1.182, 6.455], [2.4, 0.775, 12.497], [6.097, 3.119, 12.418], [4.039, 1.752, 15.655], [6.713, 9.679, 9.971], [7.615, 5.301, 8.86], [2.109, 6.927, 8.598], [10.08, 1.79, 8.455], [6.351, 6.728, 10.592], [6.416, 6.373, 9.068], [4.412, 10.348, 8.417], [3.906, 3.559, 7.937], [4.159, 0.345, 6.881], [5.988, 9.481, 16.809], [7.669, 8.551, 12.229], [9.396, 4.462, 7.178], [5.87, 5.604, 12.804], [4.56, 0.369, 10.879], [6.806, 7.455, 6.572], [1.114, 6.364, 7.466], [6.284, 1.548, 8.952], [2.072, 2.208, 9.054], [2.573, 7.153, 5.437], [4.028, 4.717, 9.058], [5.128, 5.672, 8.405], [0.093, 3.98, 9.852], [10.073, 8.003, 9.696], [6.64, 1.864, 7.386], [7.368, 5.939, 6.316], [8.093, 2.233, 14.016], [0.843, 1.432, 12.461], [9.526, 6.586, 10.374], [10.098, 8.822, 16.848], [9.496, 8.738, 6.644], [3.752, 9.564, 5.989], [1.523, 3.654, 6.945], [3.955, 0.138, 12.346], [0.536, 2.43, 9.578], [4.653, 4.271, 10.508], [0.493, 5.216, 5.249], [4.878, 7.409, 14.755], [6.892, 3.44, 7.109], [1.218, 2.916, 13.033], [9.544, 8.254, 8.205], [1.056, 6.641, 5.874], [8.694, 4.547, 11.662], [9.431, 9.236, 10.507], [0.318, 1.599, 10.94], [3.296, 7.754, 7.853], [2.926, 1.389, 6.728], [8.011, 1.134, 6.989], [10.282, 0.618, 13.322], [5.07, 4.356, 12.09], [10.473, 7.84, 5.692], [5.292, 7.533, 5.956], [9.605, 1.288, 6.961], [10.063, 10.273, 6.579], [5.529, 0.205, 9.573], [0.107, 3.94, 6.241], [7.954, 8.522, 6.102], [10.096, 2.412, 5.852], [9.433, 6.164, 15.443], [1.02, 2.724, 20.798], [9.188, 2.81, 19.777], [2.385, 4.275, 22.601], [9.105, 0.774, 23.983], [7.952, 2.321, 18.116], [5.104, 7.78, 22.408], [3.858, 0.776, 23.992], [6.519, 2.526, 22.882], [6.866, 7.938, 18.941], [1.766, 5.154, 13.56], [2.498, 2.799, 19.24], [10.356, 4.278, 22.397], [6.41, 0.726, 18.735], [10.355, 0.777, 22.401], [5.154, 2.529, 24.359], [6.398, 9.564, 20.834], [5.104, 0.78, 22.405], [1.272, 6.026, 22.883], [2.272, 2.605, 17.294], [10.163, 7.604, 15.784], [6.99, 4.137, 18.664], [10.353, 7.777, 22.398], [2.384, 7.778, 22.602], [1.438, 0.95, 19.138], [10.402, 2.529, 24.357], [7.962, 9.527, 24.406], [7.962, 6.022, 24.412], [7.588, 9.608, 18.019], [6.519, 9.526, 22.885], [9.053, 6.018, 19.843], [10.636, 5.145, 14.982], [2.712, 2.526, 24.418], [10.339, 7.642, 20.154], [10.319, 1.011, 20.222], [4.622, 2.937, 18.302], [2.713, 9.527, 24.417], [0.587, 9.527, 20.642], [3.857, 7.776, 23.994], [7.634, 0.776, 22.591], [5.104, 4.284, 22.407], [2.384, 0.776, 22.604], [3.986, 7.544, 18.768], [1.272, 2.526, 22.886], [3.855, 9.565, 20.414], [7.523, 6.04, 18.288], [5.999, 5.963, 20.55], [10.404, 9.522, 24.357], [9.108, 7.773, 23.984], [10.264, 4.404, 20.266], [7.961, 2.524, 24.406], [5.116, 0.703, 20.363], [5.287, 7.93, 20.279], [1.271, 9.525, 22.886], [2.497, 6.041, 18.717], [7.634, 4.276, 22.592], [6.388, 2.428, 20.798], [1.01, 4.428, 18.647], [9.349, 8.31, 18.27], [7.631, 7.774, 22.599], [3.857, 4.276, 23.993], [10.403, 6.024, 24.354], [9.107, 4.274, 23.982], [1.023, 6.071, 20.779], [8.196, 6.258, 14.38], [5.154, 6.027, 24.369], [3.422, 4.707, 19.846], [2.711, 6.027, 24.413], [5.33, 3.97, 20.078], [3.247, 5.653, 17.014], [3.824, 2.205, 20.592], [5.156, 9.529, 24.363], [6.517, 6.024, 22.89], [3.56, 10.502, 17.89], [4.709, 1.121, 13.377], [2.282, 0.446, 16.326], [8.849, 5.643, 16.886], [5.171, 0.899, 17.092], [7.593, 6.601, 12.039], [2.277, 9.54, 19.093], [6.207, 5.872, 14.84], [8.007, 2.582, 12.069], [2.416, 3.918, 15.106], [0.731, 3.404, 16.313], [6.896, 1.74, 16.409], [0.972, 9.597, 17.13], [8.92, 9.881, 16.348], [7.966, 0.736, 11.539], [3.939, 3.795, 16.498], [0.704, 5.456, 11.963], [8.884, 0.486, 18.91], [1.319, 7.685, 18.867], [6.149, 2.278, 14.486], [3.059, 2.42, 13.853], [3.867, 9.096, 12.833], [3.202, 9.1, 15.453], [4.703, 7.94, 16.745], [0.906, 1.574, 15.422], [5.513, 4.036, 15.212], [3.622, 4.174, 12.863], [6.159, 6.445, 16.855], [9.41, 2.562, 16.827], [9.423, 1.115, 15.064]]}, "run_times": ["melt and quench of 2 cells with the learned potential PET-MAD, 64 runs (174 atoms): 2,165 to 7,647 s each on 4 vCPUs (AMD EPYC, Intel Xeon).", "r²SCAN relaxation, 128 runs (174 atoms): 92 to 1,336 s each on 16 vCPUs (AMD EPYC, Intel Xeon).", "HSE06 single point, 4 runs (174 atoms): 486 to 856 s each on 16 vCPUs (AMD EPYC, Intel Xeon)."]}